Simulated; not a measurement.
{"formula": "Cs3Ce2BiSe6", "space_group": "C2/m", "property": "magnetic ordering temperature, exchange couplings and magnons", "method": {"name": "r²SCAN linear response, with a classical Monte Carlo", "program": "The DFT code and UppASD 6.0.2", "known_error": "Our tests had too few crystals with such spins to give its error."}, "notes": ["These values belong to the calculated collinear order, which may well not be the real one, and another order would have others.", "The spins are turned slightly, with all the electrons free to relax, and the energy is mapped on E = −Σ J e·e over pairs of unit vectors, so a positive J favours parallel spins.", "The response is on a k-mesh of 63 points, with 132 empty bands and a smearing of 0.05 eV.", "The Curie–Weiss temperature is much rougher than an ordering temperature, and can have the wrong sign where couplings compete.", "With the same couplings, quantum spins S would have mean-field and Curie–Weiss temperatures (S + 1)/S times as large as these classical ones.", "The remaining notes are on the crystal's structure and ground state.", "r²SCAN leaves the 4f electron of trivalent Ce at the Fermi level, which can make an insulator a metal. A partly filled 4f shell has several states in r²SCAN, and a calculation can end in one that is up to 0.1 eV per atom above the lowest.", "The ground state leaves out spin–orbit coupling, which may narrow or close its gap.", "r²SCAN+rVV10 can choose the wrong magnetic order, or give one to a crystal that really has none."], "caution": "Some of these results are doubtful; see the notes after them.", "values": {"curie_temperature_K": null}, "structure": {"cell": {"a": 7.583, "b": 13.132, "c": 8.689, "beta": 106.9}, "sites": [["Cs", "2a", 0, 0, 0], ["Cs", "4g", 0, 0.3339, 0], ["Ce", "4h", 0, 0.1668, 0.5], ["Bi", "2d", 0, 0.5, 0.5], ["Se", "4i", 0.2325, 0, 0.6924], ["Se", "8j", 0.2299, 0.3343, 0.6924]], "relaxed_in": "r²SCAN+rVV10", "starting_structure": "a calculated one from the Alexandria database"}, "ground_state": {"method": "r²SCAN+rVV10", "program": "dft", "energy_above_hull_meV_per_atom": 0, "magnetic_order": "ferromagnetic", "kind_of_order_is_decided_in_this_method": false}, "notes_on_the_results": {"notes": ["Because of the f moments of Ce, none of the figures below is given as a value.", "In this calculation it is an insulator. Its spins are Ce 1.00 μB, with what they induce around them. Spin–orbit coupling is left out, and the functional describes the f moments of Ce badly, so what follows may be far from the truth.", "The chief couplings in meV, each with the first atom's number of such neighbours: Ce–Ce +0.32 (2 at 4.38 Å), +0.02 (1 at 4.38 Å), −0.01 (3 at 8.76 Å).", "All of one atom's couplings add up to: Ce +0.67 meV. The model fades them out between 7 and 14 Å, and each sum is of the faded ones, though the chief couplings are given whole.", "In the model this order is stable against every small turn, so no spiral, canting or other order lies lower.", "In a classical Monte Carlo (UppASD) it orders at 0.46 K, against 2.6 K in mean field. In one direction its order has next to no stiffness, since its layers or chains are hardly coupled or since couplings cancel, and a lone layer or chain of such spins never quite orders. So the Monte Carlo's figure is only an estimate: the temperature at which the order spreads across the finite sample that was simulated, or across one of its layers. Whether and where the real crystal orders would depend on its anisotropy and on quantum fluctuations, which are left out. The Curie–Weiss temperature is +2.6 K for these classical spins.", "Magnons, by UppASD's linear spin-wave theory without anisotropy: their band is 2.7 meV wide, and the stiffness D of ħω = Dq² is 0.85 meV Å², the geometric mean of three principal values that run from 0.12 to 8.8. That is an exchange stiffness A of 0.00 pJ/m.", "In our tests this response put near neighbours' couplings up to about 4 meV too far in favour of the order that it started from. With couplings as weak as these, that can decide whether the order is stable, and raise its temperature and its magnons' energies and speeds.", "The remaining notes are on the crystal's structure and ground state.", "The magnetic order is undecided, since the states that were compared may fill their orbitals differently.", "Beside the open 4f shell of trivalent Ce, the gap in r²SCAN+rVV10 usually opens at the 4f levels, and one of this size was typically a third of HSE06's in our tests."]}, "run_times": {"this_property": ["r²SCAN single point (12 atoms, 36 k-points, spin-polarised, light settings): 3.4 min on 4 vCPUs (Intel Xeon).", "r²SCAN single point with exchange couplings (12 atoms, 63 k-points, spin-polarised): 6.7 min on 32 vCPUs (Intel Xeon).", "UppASD, classical Heisenberg Monte Carlo temperature scan with the model's ground state and spin waves (2 spins and 60 couplings per cell, supercells of some thousands of spins): 19 s on 16 vCPUs (AMD EPYC).", "Together these used 3.9 vCPU-hours."]}}